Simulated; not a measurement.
{"material": "W(110) on La₂O₃(0001) (A-type sesquioxide structure)", "family": "metal films on oxides and halides", "design": {"metal": "W(110)", "substrate": "La2O3(0001)"}, "interface": "W(110) on La₂O₃(0001) (A-type sesquioxide structure)", "metal_structure": "bcc", "model": "A clean film on a clean face, at 0 K. It is strained to a common cell with at least six of its atoms to a layer, and never to a smaller one or a multiple of that, even where the two lattices match, so it usually meets the face at many different sites. The work of adhesion is the work to part them, or twice the metal's surface energy if that is less. The contact angle follows from it by the Young–Dupré equation.", "method": "r²SCAN+rVV10 with PAW at 450 eV, in the DFT code. The learned potential PET-MAD searched for the face's reconstruction and the film's placing, and DFT relaxed the lowest that it found, with the ceramic's lower half held and the film's outer layers rigid. There is no dipole correction. Each material's crystal and surface energy, and an insulator's band edges, were calculated once beforehand, and aren't among this design's timed runs.", "check_against_measurements": {"summary": "The work of adhesion was compared with published wetting, mostly read at second hand (Harding 1970, Ogino 1973, Li 1992, Gladkikh 2015, and others). Nearly all is of liquid drops, whose works were divided by 0.78, the median ratio of the liquids' measured tensions to the calculated surface energies. On 46 pairs, changes were 0.73 J/m² off, against 0.84 for predicting none, but changes of substrate alone were no better than predicting none, and Fe, Co and Ni on silica came out about 1 J/m² too low. So the least change is supported only for a change of metal. A single contact angle, fitted to all pairs, does better, at 0.60. Pairs that reacted in the laboratory were left out, though some are allowed here, such as Ti on MgO. The angle was not scored, and the height and the barrier are unchecked. Three pairs that were found later, on Y₂O₃ and BaTiO₃, were missed by 0.4 to 0.6 J/m², and leave those figures nearly as they are. Only 16 of the listed crystals were compared, so the rest are unchecked, as are films of Sb, Bi and compounds.", "properties": {"work of adhesion": {"bar": "missed, with an error in a change of 0.73 J/m² where at most 0.45 was allowed, and 73% of signs right where 80% were needed", "least_change_taken_as_resolved": "0.8 J/m²"}}, "failed": {"a work of adhesion's change between two substrates": "an error in a change of 0.68 J/m², against a bar of 0.45 and 0.60 for predicting no change"}}, "caution": "Some of these results are doubtful; see the notes after them.", "work_of_adhesion_J_per_m2": 1.65, "work_to_part_J_per_m2": 1.65, "work_to_part_before_sides_relax_J_per_m2": 2.83, "work_to_part_by_PET_MAD_J_per_m2": 1.18, "given_back_as_sides_relax_J_per_m2": {"film": 0.31, "ceramic": 0.88}, "contact_angle_degrees": 125, "metal_surface_energy_J_per_m2": 3.91, "ceramic_surface_energy_mean_of_both_faces_J_per_m2": 0.98, "first_layer_above_highest_ceramic_atom_angstrom": 1.49, "first_layer_to_nearest_ceramic_atom": {"W–O": {"least_angstrom": 2.13, "mean_angstrom": 2.29, "film_atoms": 15, "film_atoms_near_the_least": 14, "near_means_within_angstrom": 0.35}, "W–La": {"least_angstrom": 2.85, "mean_angstrom": 3.2, "film_atoms": 15, "film_atoms_near_the_least": 7, "near_means_within_angstrom": 0.35}}, "in_the_top_angstrom_of_a_cell_of_the_bare_face": "1 O and 1 La", "area_angstrom2": 106.9, "film_principal_strains": [0.0147, -0.0058], "angle_as_laid_between_film_shortest_in_plane_bond_and_face_shortest_repeat_degrees": 4.7, "k_mesh": [3, 3, 1], "electron_barrier_with_HSE06_edges_eV": 1.2, "ceramic_HSE06_gap_on_its_mesh_eV": 5.29, "barrier_range_over_the_middle_atoms_eV": 0.49, "barrier_definition": "The bulk's HSE06 conduction edge, lined up on the electrostatic potential at the slab's middle atoms, less the slab's r²SCAN+rVV10 Fermi level. The range is the span of those atoms' line-ups. That span is between single sites of a thin, relaxed slab, and isn't the mean's error. In 173 test designs the innermost atoms alone moved the mean by at most about 0.25 eV.", "bulk_HSE06_and_r2SCAN_edges_seconds_on_16_CPUs": 53, "structure_relaxed_by_PET_MAD": {"cell_angstrom": [[-9.822, -3.402, 0.0], [1.964, -10.207, 0.0], [0.0, 0.0, 30.234]], "elements": ["O", "O", "O", "O", "O", "O", "O", "O", "La", "La", "La", "La", "La", "La", "La", "La", "O", "O", "O", "O", "O", "O", "O", "O", "La", "La", "La", "La", "La", "La", "La", "La", "O", "O", "O", "O", "O", "O", "O", "O", "O", "O", "O", "O", "O", "O", "O", "O", "La", "La", "La", "La", "La", "La", "La", "La", "O", "O", "O", "O", "O", "O", "O", "O", "La", "La", "La", "La", "La", "La", "La", "La", "O", "O", "O", "O", "O", "O", "O", "O", "W", "W", "W", "W", "W", "W", "W", "W", "W", "W", "W", "W", "W", "W", "W", "W", "W", "W", "W", "W", "W", "W", "W", "W", "W", "W", "W", "W", "W", "W", "W", "W", "W", "W", "W", "W", "W", "W", "W", "W", "W", "W", "W", "W", "W", "W", "W", "W", "W", "W", "W", "W", "W", "W", "W", "W", "W", "W", "W", "W"], "positions_angstrom": [[-5.888, -7.935, 5.5], [-7.852, -4.532, 5.5], [-1.959, -7.935, 5.5], [-3.923, -4.532, 5.5], [-3.923, -11.337, 5.5], [0.006, -4.532, 5.5], [-1.959, -1.13, 5.5], [-7.852, -11.337, 5.5], [-3.911, -9.06, 6.103], [-5.876, -5.658, 6.103], [0.018, -9.06, 6.103], [-1.947, -5.658, 6.103], [-3.911, -2.256, 6.103], [-7.84, -9.06, 6.103], [0.018, -2.256, 6.103], [-5.876, -12.462, 6.103], [-5.912, -10.222, 7.606], [-7.876, -6.819, 7.606], [-1.983, -10.222, 7.606], [-3.948, -6.819, 7.606], [-5.912, -3.417, 7.606], [-0.019, -6.819, 7.606], [-1.983, -3.417, 7.606], [-0.019, -0.014, 7.606], [-5.889, -7.936, 9.084], [-7.853, -4.534, 9.084], [-1.96, -7.936, 9.084], [-3.925, -4.534, 9.084], [-3.925, -11.338, 9.084], [0.004, -4.534, 9.084], [-1.96, -1.131, 9.084], [-7.853, -11.338, 9.084], [-3.929, -9.073, 9.743], [-5.893, -5.67, 9.743], [-0.0, -9.073, 9.743], [-1.964, -5.67, 9.743], [-3.929, -2.268, 9.743], [-7.857, -9.073, 9.743], [-0.0, -2.268, 9.743], [-5.893, -12.475, 9.743], [-5.92, -7.903, 11.574], [-7.845, -4.577, 11.575], [-1.922, -7.928, 11.576], [-3.893, -4.512, 11.644], [-3.967, -11.318, 11.499], [0.025, -4.549, 11.531], [-1.968, -1.174, 11.645], [-7.9, -11.334, 11.574], [-3.936, -9.052, 12.164], [-5.864, -5.66, 12.149], [0.007, -9.099, 12.15], [-1.905, -5.676, 12.17], [-4.041, -2.203, 12.148], [-7.846, -9.078, 12.208], [0.033, -2.314, 12.171], [-5.913, -12.48, 12.164], [-5.912, -10.188, 13.822], [-7.892, -6.914, 13.95], [-2.209, -10.199, 13.708], [-3.911, -6.874, 13.767], [-6.022, -3.2, 13.702], [0.08, -6.728, 13.944], [-1.657, -3.58, 13.958], [2.035, -10.189, 13.767], [-5.871, -7.808, 15.199], [-7.787, -4.464, 15.188], [-1.994, -8.044, 15.192], [-3.763, -4.539, 15.065], [-3.973, -11.318, 15.174], [0.047, -4.567, 15.454], [-1.889, -1.287, 15.067], [-7.968, -11.433, 15.202], [-3.968, -8.92, 16.314], [-5.732, -5.455, 15.738], [-0.112, -9.33, 15.741], [-2.103, -5.873, 16.293], [-3.936, -2.274, 15.7], [-7.231, -9.441, 16.645], [0.103, -2.047, 16.295], [-6.052, -12.527, 16.312], [-5.852, -10.237, 18.167], [-7.388, -12.868, 18.092], [-6.35, -15.601, 18.063], [-5.19, -18.004, 18.111], [-10.11, -13.011, 17.811], [-9.03, -15.627, 18.04], [-7.896, -18.128, 18.358], [-8.616, -10.326, 18.11], [-12.899, -13.35, 18.029], [-11.744, -15.908, 17.752], [-10.63, -18.397, 18.041], [-9.313, -20.733, 18.062], [-4.718, -12.791, 18.029], [-13.437, -18.771, 17.805], [-12.199, -21.201, 18.092], [-5.071, -8.879, 20.264], [-6.638, -11.592, 20.263], [-5.449, -14.106, 20.22], [-4.296, -16.57, 20.268], [-9.412, -11.82, 20.268], [-8.248, -14.285, 20.236], [-7.058, -16.775, 20.332], [-5.864, -19.303, 20.348], [-12.122, -12.054, 20.221], [-10.978, -14.528, 20.204], [-9.875, -16.986, 20.271], [-8.65, -19.533, 20.331], [-13.667, -14.798, 20.217], [-12.556, -17.262, 20.204], [-11.402, -19.746, 20.235], [-5.873, -10.226, 22.498], [-7.444, -12.948, 22.498], [-6.266, -15.443, 22.498], [-5.087, -17.938, 22.498], [-10.194, -13.175, 22.498], [-9.016, -15.67, 22.498], [-7.837, -18.165, 22.498], [-8.623, -10.453, 22.498], [-12.944, -13.402, 22.498], [-11.766, -15.897, 22.498], [-10.587, -18.392, 22.498], [-9.409, -20.887, 22.498], [-4.694, -12.721, 22.498], [-13.337, -18.619, 22.498], [-12.159, -21.114, 22.498], [-5.087, -8.865, 24.734], [-6.659, -11.587, 24.734], [-5.48, -14.082, 24.734], [-4.301, -16.577, 24.734], [-9.409, -11.814, 24.734], [-8.23, -14.309, 24.734], [-7.052, -16.804, 24.734], [-5.873, -19.299, 24.734], [-12.159, -12.041, 24.734], [-10.98, -14.536, 24.734], [-9.802, -17.031, 24.734], [-8.623, -19.526, 24.734], [-13.73, -14.763, 24.734], [-12.552, -17.258, 24.734], [-11.373, -19.753, 24.734]]}, "structure_relaxed_by_DFT": {"cell_angstrom": [[-9.822, -3.402, 0.0], [1.964, -10.207, 0.0], [0.0, 0.0, 30.234]], "elements": ["O", "O", "O", "O", "O", "O", "O", "O", "La", "La", "La", "La", "La", "La", "La", "La", "O", "O", "O", "O", "O", "O", "O", "O", "La", "La", "La", "La", "La", "La", "La", "La", "O", "O", "O", "O", "O", "O", "O", "O", "O", "O", "O", "O", "O", "O", "O", "O", "La", "La", "La", "La", "La", "La", "La", "La", "O", "O", "O", "O", "O", "O", "O", "O", "La", "La", "La", "La", "La", "La", "La", "La", "O", "O", "O", "O", "O", "O", "O", "O", "W", "W", "W", "W", "W", "W", "W", "W", "W", "W", "W", "W", "W", "W", "W", "W", "W", "W", "W", "W", "W", "W", "W", "W", "W", "W", "W", "W", "W", "W", "W", "W", "W", "W", "W", "W", "W", "W", "W", "W", "W", "W", "W", "W", "W", "W", "W", "W", "W", "W", "W", "W", "W", "W", "W", "W", "W", "W", "W", "W"], "positions_angstrom": [[-5.888, -7.935, 5.5], [-7.852, -4.532, 5.5], [-1.959, -7.935, 5.5], [-3.923, -4.532, 5.5], [-3.923, -11.337, 5.5], [0.006, -4.532, 5.5], [-1.959, -1.13, 5.5], [-7.852, -11.337, 5.5], [-3.911, -9.06, 6.103], [-5.876, -5.658, 6.103], [0.018, -9.06, 6.103], [-1.947, -5.658, 6.103], [-3.911, -2.256, 6.103], [-7.84, -9.06, 6.103], [0.018, -2.256, 6.103], [-5.876, -12.462, 6.103], [-5.912, -10.222, 7.606], [-7.876, -6.819, 7.606], [-1.983, -10.222, 7.606], [-3.948, -6.819, 7.606], [-5.912, -3.417, 7.606], [-0.019, -6.819, 7.606], [-1.983, -3.417, 7.606], [-0.019, -0.014, 7.606], [-5.889, -7.936, 9.084], [-7.853, -4.534, 9.084], [-1.96, -7.936, 9.084], [-3.925, -4.534, 9.084], [-3.925, -11.338, 9.084], [0.004, -4.534, 9.084], [-1.96, -1.131, 9.084], [-7.853, -11.338, 9.084], [-3.929, -9.073, 9.743], [-5.893, -5.67, 9.743], [0.0, -9.073, 9.743], [-1.964, -5.67, 9.743], [-3.929, -2.268, 9.743], [-7.857, -9.073, 9.743], [0.0, -2.268, 9.743], [-5.893, -12.475, 9.743], [-5.916, -7.882, 11.526], [-7.84, -4.567, 11.526], [-1.925, -7.932, 11.525], [-3.905, -4.524, 11.615], [-3.936, -11.333, 11.454], [0.021, -4.545, 11.48], [-1.96, -1.155, 11.615], [-7.915, -11.343, 11.526], [-3.948, -9.063, 12.162], [-5.89, -5.645, 12.178], [-0.018, -9.083, 12.178], [-1.889, -5.682, 12.191], [-4.015, -2.214, 12.172], [-7.846, -9.075, 12.192], [0.051, -2.322, 12.191], [-5.908, -12.457, 12.162], [-5.892, -10.202, 13.642], [-7.891, -6.902, 13.766], [-2.203, -10.193, 13.614], [-3.895, -6.948, 13.719], [-6.02, -3.193, 13.614], [0.072, -6.718, 13.767], [-1.652, -3.577, 13.808], [2.11, -10.154, 13.719], [-5.89, -7.78, 15.101], [-7.765, -4.358, 15.201], [-2.066, -8.097, 15.201], [-3.758, -4.56, 15.019], [-3.911, -11.344, 15.112], [0.051, -4.559, 15.381], [-1.853, -1.26, 15.018], [-7.987, -11.412, 15.1], [-4.213, -9.15, 16.366], [-5.766, -5.468, 15.547], [-0.106, -9.275, 15.546], [-2.007, -5.856, 16.12], [-3.881, -2.288, 15.528], [-7.277, -9.4, 16.432], [0.146, -2.127, 16.119], [-5.962, -12.179, 16.366], [-5.798, -10.254, 17.796], [-7.346, -12.862, 17.989], [-6.299, -15.577, 17.981], [-5.152, -18.015, 17.985], [-10.074, -13.054, 17.751], [-8.984, -15.649, 17.924], [-7.842, -18.146, 18.234], [-8.575, -10.335, 17.985], [-12.816, -13.413, 17.964], [-11.697, -15.92, 17.659], [-10.575, -18.406, 17.924], [-9.296, -20.768, 17.98], [-4.608, -12.803, 17.964], [-13.368, -18.76, 17.752], [-12.17, -21.218, 17.989], [-5.036, -8.893, 20.116], [-6.594, -11.593, 20.116], [-5.408, -14.108, 20.114], [-4.25, -16.586, 20.127], [-9.361, -11.83, 20.127], [-8.199, -14.303, 20.115], [-7.003, -16.792, 20.196], [-5.799, -19.325, 20.183], [-12.086, -12.066, 20.114], [-10.917, -14.55, 20.08], [-9.811, -17.009, 20.144], [-8.596, -19.55, 20.196], [-13.66, -14.787, 20.086], [-12.494, -17.281, 20.08], [-11.349, -19.759, 20.115], [-5.82, -10.241, 22.36], [-7.391, -12.963, 22.36], [-6.212, -15.458, 22.36], [-5.034, -17.953, 22.36], [-10.141, -13.189, 22.36], [-8.962, -15.684, 22.36], [-7.784, -18.18, 22.36], [-8.57, -10.468, 22.36], [-12.891, -13.416, 22.36], [-11.713, -15.911, 22.36], [-10.534, -18.406, 22.36], [-9.355, -20.901, 22.36], [-4.641, -12.736, 22.36], [-13.284, -18.633, 22.36], [-12.106, -21.128, 22.36], [-5.034, -8.88, 24.596], [-6.605, -11.602, 24.596], [-5.427, -14.097, 24.596], [-4.248, -16.592, 24.596], [-9.355, -11.828, 24.596], [-8.177, -14.324, 24.596], [-6.998, -16.818, 24.596], [-5.82, -19.314, 24.596], [-12.105, -12.055, 24.596], [-10.927, -14.55, 24.596], [-9.748, -17.045, 24.596], [-8.57, -19.54, 24.596], [-13.677, -14.777, 24.596], [-12.498, -17.272, 24.596], [-11.32, -19.767, 24.596]]}, "notes_on_the_results": {"warnings": ["The ceramic's top, from which the height is taken, is at its highest O, and 0.66 Å above the bare face's. Of the atoms in its outer 1 Å, 5 of 8 O have risen by 0.35 to 0.66 Å, 1 of 8 La has risen by 0.21 Å, 3 of 8 O have sunk by 0.22 to 0.24 Å and 2 of 8 La have sunk by 0.15 Å. The rest have kept their heights within 0.1 Å."]}, "run_times": ["search of a film's placings with PET-MAD (140 atoms): 109 s on 16 vCPUs (AMD EPYC).", "r²SCAN+rVV10 relaxation of a slab, 5 runs (60 to 140 atoms): 27 to 2,332 s each on 16 vCPUs (AMD EPYC, Intel Xeon).", "r²SCAN+rVV10 levels of a slab (140 atoms): 214 s on 16 vCPUs (AMD EPYC)."]}